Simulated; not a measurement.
{"material": "A free film of polar orthorhombic (Pca2₁) HfO2 with (011) faces, 6 layers of cations thick, at its crystal's own lattice, with 3 × (H2O taken up) on each face of the cell, with 1 × (H⁺ taken off on the polarisation's positive face and H⁺ added on its negative one) in the cell", "series": ["A free film of polar orthorhombic (Pca2₁) HfO2 with (011) faces, at its crystal's own lattice, with 3 × (H2O taken up) on each face of the cell, with 1 × (H⁺ taken off on the polarisation's positive face and H⁺ added on its negative one) in the cell. What changes is the thickness.", "A free film of a compound in the phase polar orthorhombic (Pca2₁) with (011) faces, 6 layers of cations thick, at its crystal's own lattice, with 3 × (H2O taken up) on each face of the cell, with 1 × (H⁺ taken off on the polarisation's positive face and H⁺ added on its negative one) in the cell. What changes is the compound."], "method": "Plane-wave PAW DFT in VASP 6.6.1, with static nuclei and a 600 eV cutoff, on a neutral periodic film of Hf12O30H12 with 14 Å of vacuum and a dipole correction. It was cut from the crystal's r²SCAN+rVV10 structure (indexed on a cell of 5.225, 5.015 and 5.038 Å at 90.0°, 90.0° and 90.0°), with a face of 5.225 × 7.108 Å at 90.0°. Energies are on a 2×1 k-mesh that is shifted off Γ. Levels are on a 2×2 one with Γ, which can miss a band's edge, and so are HSE06's energies, as differences from r²SCAN+rVV10's. One-shot HSE06 is HSE06's energy and levels on r²SCAN+rVV10's orbitals, without self-consistency. There is no vibrational energy, substrate or electrode. The learned potential PET-MAD, with an electrostatic term of ours, relaxed 1351 arrangements of a face on 1 cut of the crystal, with the inside held, and then 48 whole films. It also relaxed 6 starts made from the forms that like films take at another thickness or strain, in a smaller cell or in a like compound. With steps from PET-MAD, r²SCAN+rVV10 relaxed 3 structures, and this is the lowest that keeps the phase. The others ended +0.04 and +0.07 eV from it. No larger cell was searched, and no other phase unless this film or a like one fell into it. Every atom was free, with no symmetry. The other functionals' values are single points on that structure and on its crystal's. By our own marks, a film keeps its phase if at most a twentieth of its middle layers' bonds break, as few are new, and as vectors they lie within 0.35 Å of the crystal's on average. A bond that moves by over 1.2 Å counts as broken.", "known_errors": ["We have no measured energy for this sort of ending.", "The crystals' ionisation energies in HSE06, one-shot or self-consistent, against 9 from photoemission on oxides and GaN: 7% off on average (our mark is 10%), and 3 are too large in size; the changes between them are 71% off (mark 50%), and 24 of 27 go the right way. This missed our marks.", "A search with twice the effort, from another seed, found a lower form, by over 0.02 J/m², in 3 of 34 films with an ending or moved ions that keep their phase. The largest gain was 0.09 J/m², or 8% of their mean surface energy.", "The records give the forms so found, but a film with no such start may have missed as much.", "With hydrogen on the faces, the levels depend on which of several nearly tied arrangements is lowest. In 33 of our first 94 watered films with several forms, those within 0.1 eV of each other differed by over 0.5 eV in the vacuum's step, and by up to 1.9 eV, or 30% of an ionisation energy.", "In PBEsol, Quantum ESPRESSO's energies for each area differ from VASP's by 1.1% on average, in 82 of our bare films.", "On average over the 348 of our bare HfO2 films that had both, one-shot HSE06 differs from self-consistent HSE06 by 0.3% in the energy for each area, +0.05 eV (+0.6%) in the ionisation energy and +0.13 eV (+2.5%) in the gap.", "Another code, our DFT code, with its own PAW files, puts the polar, antipolar and tetragonal crystals' r²SCAN+rVV10 energies over the monoclinic's within 2.1 meV per cation of VASP's, and within 3.5%."], "doubts": ["Some of these results are doubtful; see the notes after them."], "thickness_at_the_crystal's_density_nm": 1.07, "r²SCAN+rVV10_phase": "Of the 53 bonds that its middle has as cut, it has broken 0, and it has made 0 new. As vectors they lie 0.07 Å from the crystal's. The coordination there is 6.7. So it keeps its phase.", "energies": {"about": "The film's energy over that of its crystal and the gases, for the area of its two faces, so it's their mean. The cell takes up 6 H2O, as free molecules at 0 K.", "surface_energy_J_per_m2": {"r²SCAN+rVV10": -0.093, "r²SCAN": -0.16, "PBEsol": -0.244, "LDA": -0.508, "one-shot HSE06": -0.075, "HSE06": -0.082}, "the_compound's_usual_phase": "monoclinic (P2₁/c)", "the_film's_energy_over_that_phase's_crystal_and_the_gases_meV_per_cation": {"r²SCAN+rVV10": 9.0, "r²SCAN": 0.0, "PBEsol": -34.2, "LDA": -147.8, "one-shot HSE06": 43.0, "HSE06": 40.6}, "its_own_crystal's_part_of_that_meV_per_cation": {"r²SCAN+rVV10": 44.8, "r²SCAN": 61.7, "PBEsol": 60.0, "LDA": 48.6, "one-shot HSE06": 71.9, "HSE06": 72.4}, "coverage": "8.08 × (H2O taken up) per nm²", "energy_of_the_change_from_the_bare_film_eV": {"for": "the whole cell", "r²SCAN+rVV10": -10.758, "r²SCAN": -9.834, "PBEsol": -9.658, "LDA": -12.049, "one-shot HSE06": -8.702, "HSE06": -8.704, "methods_agree_on_the_sign": "yes"}}, "r²SCAN+rVV10_stress": {"about": "The film's stress beyond its crystal's, as the mean of its two faces. It's positive where a face would shrink, and x is along the cell's first axis.", "surface_stress_N_per_m": {"xx": -0.66, "yy": 1.07, "xy": 0.02}}, "r²SCAN+rVV10_polarisation": {"the_crystal's_bound_charge_by_formal_charges": "0.91 e on each face of the cell (39 μC/cm²), positive on the bottom", "opposite_charge_of_the_moved_ions_e": 1, "cations'_mean_shift_against_the_anions_along_x_y_and_the_normal_A": {"in_the_crystal": [0.0, 0.204, -0.203], "in_the_film's_middle": [0.002, 0.208, -0.217]}, "about_that_shift": "The film's is the crystal's, plus the mean change in each middle cation's offset from the centre of the 8 anions that are its nearest in the unstrained crystal.", "that_shift_in_the_middle_along_the_crystal's_as_percent_of_it": 105}, "levels_eV": {"the_top's_vacuum_over_the_bottom's": {"r²SCAN+rVV10": 0.21, "r²SCAN": 0.21, "PBEsol": 0.26, "LDA": 0.31, "HSE06": 0.14}, "about_the_edges": "Against the vacuum beside each face. The film's own edges are its last filled and first empty levels, wherever in the film they lie. The crystal's edges are those of the bulk, placed by the mean potential at the middle layers' cations, so they leave out surface states and confinement.", "the_film's_own_edges": {"r²SCAN+rVV10": {"top": {"ionisation_energy": 6.69, "electron_affinity": 1.58}, "bottom": {"ionisation_energy": 6.49, "electron_affinity": 1.37}, "gap": 5.11}, "one-shot HSE06": {"top": {"ionisation_energy": 7.47, "electron_affinity": 1.09}, "bottom": {"ionisation_energy": 7.26, "electron_affinity": 0.88}, "gap": 6.38}, "HSE06": {"top": {"ionisation_energy": 7.41, "electron_affinity": 1.15}, "bottom": {"ionisation_energy": 7.27, "electron_affinity": 1.01}, "gap": 6.26}}, "the_crystal's_edges": {"r²SCAN+rVV10": {"top": {"ionisation_energy": 6.7, "electron_affinity": 1.69}, "bottom": {"ionisation_energy": 6.49, "electron_affinity": 1.48}, "gap": 5.01}, "one-shot HSE06": {"top": {"ionisation_energy": 7.45, "electron_affinity": 1.18}, "bottom": {"ionisation_energy": 7.25, "electron_affinity": 0.97}, "gap": 6.27}, "HSE06": {"top": {"ionisation_energy": 7.42, "electron_affinity": 1.25}, "bottom": {"ionisation_energy": 7.28, "electron_affinity": 1.11}, "gap": 6.18}}, "change_in_the_crystal's_ionisation_energy_from_the_bare_film_as_the_faces'_mean": {"r²SCAN+rVV10": -0.08, "one-shot HSE06": -0.08, "HSE06": -0.04, "methods_agree_on_the_sign": "too close to tell"}}, "r²SCAN+rVV10_structure": {"about": "Coordinations are Hoppe's effective ones, with their weighted bond lengths. An anion's charge is Bader's, with its hydrogens'. A face's anions are those down to 1.2 Å under its outer layer of cations.", "space_group_within_0.05_A": "P1", "its_cut_leaves_two_like_faces": false, "the_crystal": {"coordination": 6.8, "bond_A": 2.131, "bader_charge_e": 2.66, "anions": ["4 O on 3 cations at 2.10 Å, -1.32 e", "4 O on 4 cations at 2.17 Å, -1.34 e"]}, "layers_of_cations_from_the_top": {"coordination": [6.3, 6.8, 6.7, 6.8, 6.9, 6.4], "bond_A": [2.109, 2.131, 2.132, 2.129, 2.141, 2.106], "bader_charge_e": [2.65, 2.67, 2.66, 2.66, 2.67, 2.66]}, "spacings_between_them_A": [1.698, 1.806, 1.757, 1.832, 1.667], "their_changes_from_the_crystal's_percent": [-4.5, 1.6, -1.1, 3.1, -6.2], "each_face's_anions_and_any_foreign_ones_inside": {"top": ["3 O on 3 cations at 2.10 Å, -1.31 e", "1 OH on 1 cation at 2.07 Å, -0.67 e", "2 OH on 2 cations at 2.20 Å, -0.71 e", "1 OH2 on 0 cations, -0.00 e", "1 OH2 on 1 cation at 2.24 Å, +0.02 e"], "bottom": ["3 O on 3 cations at 2.10 Å, -1.31 e", "2 OH on 1 cation at 2.06 Å, -0.68 e", "1 OH on 2 cations at 2.15 Å, -0.69 e", "1 OH2 on 1 cation at 2.16 Å, +0.01 e"]}, "cell_A": [[5.225, 0.0, 0.0], [0.0, 7.108, 0.0], [0.0, 0.0, 28.1]], "fractional_positions": {"H": "0.4581 0.1216 0.7517; 0.8898 0.8598 0.7442; 0.5907 0.6096 0.7440; 0.7593 0.1036 0.7423; 0.0781 0.9889 0.7177; 0.8203 0.4964 0.6911; 0.1723 0.4406 0.6817; 0.5245 0.6360 0.3234; 0.4499 0.0803 0.3029; 0.6619 0.8931 0.2904; 0.9095 0.7622 0.2764; 0.9700 0.4712 0.2483", "O": "0.9922 0.9757 0.7488; 0.5972 0.1804 0.7346; 0.6674 0.7014 0.7232; 0.3573 0.4645 0.6826; 0.2704 0.9987 0.6677; 0.8595 0.3998 0.6672; 0.7453 0.9624 0.6532; 0.1321 0.7136 0.6207; 0.2316 0.2566 0.6042; 0.6358 0.6447 0.6013; 0.7378 0.2238 0.5926; 0.3714 0.9687 0.5591; 0.8712 0.8977 0.5398; 0.2658 0.5105 0.5395; 0.7626 0.4694 0.5281; 0.1266 0.2198 0.4963; 0.2384 0.7661 0.4757; 0.6247 0.1423 0.4755; 0.7377 0.7229 0.4654; 0.3677 0.4706 0.4319; 0.8673 0.3934 0.4157; 0.2562 0.0208 0.4127; 0.7562 0.9683 0.4005; 0.1315 0.7226 0.3684; 0.6177 0.6086 0.3522; 0.2569 0.2717 0.3485; 0.7694 0.2242 0.3375; 0.3768 0.9560 0.3075; 0.8528 0.8912 0.2865; 0.9959 0.5451 0.2764", "Hf": "0.4727 0.7493 0.6602; 0.5301 0.2115 0.6562; 0.0279 0.9923 0.6026; 0.9677 0.4797 0.5928; 0.4658 0.2438 0.5355; 0.5354 0.7341 0.5315; 0.0375 0.5011 0.4736; 0.9604 0.9861 0.4683; 0.4590 0.7560 0.4109; 0.5401 0.2368 0.4006; 0.0476 0.0144 0.3468; 0.9870 0.4709 0.3460"}}, "notes_on_the_results": {"doubts": ["The bare film that its change counts from is only metastable, 0.52 J/m² over one that has left the phase, in r²SCAN+rVV10.", "Some of its molecules are on no cation, and can turn at little cost, so its levels and the vacuum's step are those of just one of many nearly tied arrangements."]}, "run_times": ["a crystal's r²SCAN+rVV10 relaxation in VASP, with steps from PET-MAD (12 atoms): 430 s on 8 vCPUs (AMD EPYC).", "a search of the faces with the learned potential PET-MAD, 5 runs (36 to 54 atoms): 221 to 1,093 s each on 16 vCPUs (AMD EPYC, Intel Xeon).", "a film's r²SCAN+rVV10 relaxation in VASP, with steps from PET-MAD, 9 runs (36 to 54 atoms): 341 to 2,187 s each on 16 vCPUs (AMD EPYC, Intel Xeon).", "relaxations with the learned potential PET-MAD, 4 runs (36 to 54 atoms): 42 to 71 s each on 8 vCPUs (AMD EPYC, Intel Xeon).", "a film's single points in VASP, in r²SCAN+rVV10, r²SCAN, PBEsol and the LDA, with Bader's charges by critic2, 2 runs (36 to 54 atoms): 369 to 557 s each on 16 vCPUs (AMD EPYC, Intel Xeon).", "a film's one-shot HSE06 single point in VASP, after one in r²SCAN+rVV10, 2 runs (36 to 54 atoms): 376 to 617 s each on 16 vCPUs (AMD EPYC).", "a film's HSE06 single point in VASP, after one in r²SCAN+rVV10, 2 runs (36 to 54 atoms): 1,989 to 3,481 s each on 32 vCPUs (Intel Xeon).", "a crystal's single points in VASP, in r²SCAN+rVV10, r²SCAN, PBEsol and the LDA, with Bader's charges by critic2, 2 runs (12 atoms): 138 to 257 s each on 8 vCPUs (AMD EPYC, Intel Xeon).", "a crystal's one-shot HSE06 single point in VASP, after one in r²SCAN+rVV10, 3 runs (12 atoms): 124 to 135 s each on 8 vCPUs (AMD EPYC, Intel Xeon).", "a crystal's HSE06 single point in VASP, after one in r²SCAN+rVV10, 3 runs (12 atoms): 583 to 711 s each on 32 vCPUs (AMD EPYC).", "a crystal's r²SCAN+rVV10 relaxation in VASP, with steps from PET-MAD (12 atoms): 473 s on 16 vCPUs (AMD EPYC).", "a crystal's single points in VASP, in r²SCAN+rVV10, r²SCAN, PBEsol and the LDA, with Bader's charges by critic2 (12 atoms): 176 s on 16 vCPUs (AMD EPYC).", "a molecule's r²SCAN+rVV10 relaxation in VASP, and its single points in the other functionals (3 atoms): 457 s on 16 vCPUs (AMD EPYC)."]}